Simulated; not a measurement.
{"formula": "SrSn3S4", "space_group": "Pm", "property": "lattice thermal conductivity", "of": {"temperature_K": 300}, "method": {"name": "the phonons' Boltzmann equation with three-phonon, four-phonon and isotope scattering, and wave-like tunnelling between branches, on forces from r²SCAN+rVV10", "program": "The DFT code, phono3py 4.13 and FourPhonon 1.3, with our own scripts for the force constants", "known_error": "In our tests near 300 K, some in PBEsol, crystals that were too anharmonic for this method or had imaginary modes came out at 0.3 to 4 times the measured value."}, "notes": ["The crystal is taken as perfectly ordered, and any mixing of its elements on one kind of site, as in a solid solution, would usually lower the conductivity, and greatly if their masses differ widely.", "An element's sites are numbered in the order in which the structure lists them.", "Wavevectors q are in the reciprocal axes of the conventional cell.", "The values leave out spin–orbit coupling."], "caution": "Some of these results are doubtful; see the notes after them.", "structure": {"cell": {"a": 4.332, "b": 4.044, "c": 11.374, "beta": 92.04}, "sites": [["Sr", "1a", 0, 0, 0], ["Sn", "1a", 0.2075, 0, 0.5103], ["Sn", "1b", 0.5227, 0.5, 0.7302], ["Sn", "1b", 0.7185, 0.5, 0.2417], ["S", "1a", 0.3308, 0, 0.2518], ["S", "1a", 0.9171, 0, 0.7372], ["S", "1b", 0.4901, 0.5, 0.956], ["S", "1b", 0.8238, 0.5, 0.4628]], "relaxed_in": "r²SCAN+rVV10", "starting_structure": "a calculated one from the Open Quantum Materials Database"}, "values": {"conductivity_W_per_m_K": null}, "ground_state": {"method": "r²SCAN+rVV10", "program": "dft", "energy_above_hull_meV_per_atom": 32, "magnetic_order": "none"}, "notes_on_the_results": {"notes": ["The conductivity isn't settled, since at 300 K the calculated widths of its phonons are on average 9.0% of their frequencies, and we trust this perturbation theory only up to 8%. Without four-phonon scattering, whose calculated rates are unsure once they are so high, the mean width would be 4.8%. The fitted force constants give no imaginary phonon.", "The solution itself came to 0.96 W/(m K), as a mean over directions. That and the figures below may be far off, and count as no values. In our tests, crystals that were too anharmonic mostly came out at 0.4 to 0.9 times their measured conductivities, but CuI at 4 times. The force constants were fitted to the forces in 178 randomly displaced supercells, with Born charges found by perturbation theory with r²SCAN.", "By direction, the solution came to 1.02 W/(m K) along a, 1.25 along b and 0.61 along c.", "The heat capacity is 1.58 MJ/(m³ K). In displacements as large as classical thermal motion's, the cubic forces are 22% of the harmonic ones. The strongest bonds set that figure, which says little of a loosely held atom. Over all the modes, most of which carry little heat, the phonons' widths are on average 9.0% of their frequencies, and would be 4.8% without four-phonon scattering. Four-phonon collisions make 22% of the scattering of those that carry the heat.", "Half of the heat is carried by phonons below 38 cm⁻¹, and nine tenths below 196, in a spectrum that reaches 311. Half is carried by free paths of over 6.7 nm, in modes that hold 0.77% of the heat capacity. Half is carried by phonons that are faster than 1.9 km/s, and half by those that live longer than 3.9 ps. These medians follow whichever modes still carry the heat, so more scattering can raise them. Those figures are of the mean over directions. In the worst one, half of the heat is carried by modes that hold 0.08% of the heat capacity, and the carriers' velocities have a median component that way of 1.7 km/s, and their lifetimes a median of 11 ps. In the best, those are 1.0%, 1.5 km/s and 2.6 ps.", "By frequency, in steps of 25 cm⁻¹ from zero, the shares of the heat are 38, 18, 13, 9, 4, 4, 0, 4 and 4%, with 5% above 225. By branch, counted from the lowest at each wavevector, the first 6 carry 16, 23, 21, 3, 2 and 2%, and the other 18 together 32%.", "These are the 8 modes with the largest shares of the heat on this mesh of 1,275 wavevectors, each with its number of equivalent wavevectors, its frequency, speed and lifetime, and their joint share: branch 3 at q = (0, 1/17, 0), ×2, 21 cm⁻¹, 3.9 km/s, 41 ps, 4.3%; branch 3 at q = (1/15, 0, 0), ×2, 18 cm⁻¹, 3.4 km/s, 42 ps, 3.6%; branch 1 at q = (0, 1/17, 0), ×2, 9 cm⁻¹, 2.6 km/s, 58 ps, 2.8%; branch 2 at q = (0, 1/17, 0), ×2, 15 cm⁻¹, 3.0 km/s, 35 ps, 2.2%; branch 2 at q = (0, 1/17, 1/5), ×4, 19 cm⁻¹, 2.7 km/s, 19 ps, 2.0%; branch 3 at q = (1/15, 1/17, 0), ×4, 32 cm⁻¹, 4.0 km/s, 9.3 ps, 2.0%; branch 3 at q = (0, 0, 1/5), ×2, 24 cm⁻¹, 3.9 km/s, 14 ps, 1.9%; branch 2 at q = (0, 0, 1/5), ×2, 12 cm⁻¹, 1.9 km/s, 54 ps, 1.9%. The modes nearest Γ also stand for the longer waves that the mesh misses, so their shares, and those of the lowest frequencies, depend on the mesh. The four-phonon rates are sampled at random, so the lifetime and share of a mode that is scattered mostly that way can be far off.", "It would be 30% higher without four-phonon scattering, the same with one isotope of each element, and the same by relaxation times. Tunnelling between modes gives 21% of it, or 0.21 W/(m K), which is left out of the shares of the heat above. Our own correction for the longest sound waves, which phono3py's mesh samples poorly, gives 11% of the conductivity. In grains of 100 nm, whose walls scatter every phonon, it is 0.79 W/(m K), or 82% as much. That includes 0.21 W/(m K) of tunnelling, which was calculated again with the walls' scattering added to the modes' widths. Of the heat in those grains, tunnelling aside, half is carried below 59 cm⁻¹ and nine tenths below 204, and the lowest three branches carry 50%. With tunnelling, the conductivity within such a grain is 0.85 W/(m K) along a, 1.04 along b and 0.49 along c. Tunnelling isn't calculated again for the mean values without four-phonon scattering and with one isotope of each element, but is held at 0.21 W/(m K).", "By the fitted force constants, the lowest optical mode at Γ is 45 cm⁻¹, moving the atoms mostly along b, with 62% of its kinetic energy on Sn (23% on Sn2 and 22% on Sn1), 19% on S and 18% on Sr; and the lowest mode of the waves that double the cell, at q = (1/2, 0, 0), is 20 cm⁻¹, with 95% of its kinetic energy on Sn (75% on Sn1 and 12% on Sn2). Under 40 cm⁻¹ the fit can be off by tens of cm⁻¹, and can hide a weak instability. A mode can be low because its atoms are heavy, so these shares needn't show which atom is held most loosely.", "At 300 K its phonons are strongly damped. Heat then also shifts their frequencies, which is left out, and can change the value by a third or more.", "A separate calculation of its harmonic spectrum, by frozen waves, found no imaginary mode at its own wavevectors.", "The remaining notes are on the crystal's structure and ground state.", "At its size, the gap in r²SCAN+rVV10 is typically 20 to 40% too narrow, by our tests, and can be under half the real one."]}, "run_times": {"this_property": ["Drawing of randomly displaced supercells: 1 s on 4 vCPUs (AMD EPYC).", "r²SCAN+rVV10 single point, 144 runs: from 5 s (32 atoms, 2×2×2 k-mesh) to 16 s (40 atoms, 18 k-points) on 16 vCPUs, summing to 22 min.", "r²SCAN+rVV10 single point, 38 runs (24 atoms, 12 k-points): 11 to 20 s each on 4 vCPUs (AMD EPYC), summing to 10 min.", "r²SCAN DFPT permittivity and Born charges with their ground state (8 atoms, 120 k-points, 360-point k-mesh for the density and further k-points of its own for the field's response): 6 s on one H100 GPU.", "phono3py and FourPhonon, phonon Boltzmann transport with three-phonon scattering and randomly sampled four-phonon processes, after a fit of force constants to given forces (8 atoms, 1,275 three-phonon q-points): 4.8 min on 16 vCPUs (AMD EPYC).", "Together these used 7.9 vCPU-hours and 6 s of an H100."]}}